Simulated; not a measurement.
{"formula": "YSc5Al4", "space_group": "P4/mmm", "property": "plasma frequency and Fermi velocity", "method": {"name": "r²SCAN", "program": "The DFT code and BoltzTraP2 26.3.1", "known_error": "In our tests on 28 metals, its plasma frequencies missed the measured ones by 13% in the median and were mostly too high, most of all in the magnets Fe and FeSn, at 1.7 and 2.6 times the measured."}, "notes": ["BoltzTraP2 interpolated the bands from 630 irreducible k-points. The sums over the Fermi surface are at 300 K, without spin–orbit coupling. The plasma frequency is Drude's, unscreened. All electrons are taken to have one mean free path λ, which isn't calculated. Correlations that make electrons heavier are left out.", "These are the figures of the magnetic order that is given, and can change much with that order."], "caution": "The crystal's structure or ground state is in some doubt; see the notes after the results.", "values": {"plasma_frequency_eV": 2.4, "rms_fermi_velocity_1e5_m_per_s": 2.74, "resistivity_times_mean_free_path_1e-16_ohm_m2": 25.7, "lowest_plasma_frequency_eV": 1.65, "highest_plasma_frequency_eV": 2.69, "resistivity_times_mean_free_path_along_best_axis_1e-16_ohm_m2": 20.8, "resistivity_times_mean_free_path_along_worst_axis_1e-16_ohm_m2": 49.3, "spin_polarisation_of_current_percent": 23}, "structure": {"cell": {"a": 3.383, "c": 18.494}, "sites": [["Y", "1a", 0, 0, 0], ["Sc", "1d", 0.5, 0.5, 0.5], ["Sc", "2h", 0.5, 0.5, 0.1345], ["Sc", "2h", 0.5, 0.5, 0.3187], ["Al", "2g", 0, 0, 0.2267], ["Al", "2g", 0, 0, 0.4094]], "relaxed_in": "r²SCAN", "starting_structure": "a calculated one from the Alexandria database"}, "ground_state": {"method": "r²SCAN", "program": "dft", "energy_above_hull_meV_per_atom": 55, "magnetic_order": "ferromagnetic", "kind_of_order_is_decided_in_this_method": false}, "notes_on_the_results": {"notes": ["The plasma frequency is 2.69 eV in the ab plane and 1.65 along c, with a root mean square of 2.40.", "The resistivity times λ is 20.8 × 10⁻¹⁶ Ω m² in the ab plane and 49.3 along c, with a harmonic mean of 25.7.", "The mean plasma frequency is 1.88 eV for the majority spin and 1.49 eV for the minority spin, which add in squares. In these sums the two spins have 0.39 and 0.23 states per eV and atom, with root-mean-square velocities of 2.71 and 2.80 × 10⁵ m/s. With one relaxation time, the current's spin polarisation is 23%, in favour of the majority spin.", "The remaining notes are on the crystal's structure and ground state.", "The magnetic order is undecided, since the lowest states are too close to rank with confidence. DFT often gives a metal weak moments that the real one lacks, so this one's may not be real."]}, "run_times": {"this_property": ["r²SCAN single point with band energies, 7 runs (10 atoms, 484 k-points, spin-polarised): from 18 s (bands at 56 k-points) to 33 s (bands at 630 k-points) on 16 vCPUs (AMD EPYC), summing to 2.9 min.", "BoltzTraP2, band interpolation and Boltzmann transport, 4 runs (10 atoms, 16 bands): from 6 s (56 irreducible k-points) to 9 s (630 irreducible k-points) on 4 vCPUs (AMD EPYC), summing to 28 s.", "Together these used 48 vCPU-minutes."]}}